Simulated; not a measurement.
{"formula": "CeCu2Si2", "space_group": "I4/mmm", "property": "the elastic constants, and the bulk, shear and Young's moduli", "method": {"name": "small strains, starting from the crystal as relaxed in LDA", "program": "our DFT code", "run_in": "LDA", "as_run": ["Our DFT code strained the relaxed crystal, in LDA."], "in_general": "The cell is strained slightly along each independent direction, its atoms are relaxed, and the elastic constants are read from the stresses, in the ground state's own method and magnetic order. The moduli are Hill's means for a dense polycrystal at 0 K. They say how a perfect crystal gives at first, and nothing of when it yields or breaks. Our DFT code, VASP or ABINIT gives the forces and stresses, and our own scripts fit the constants to them. Outside our DFT code they also relax the atoms, and they correct VASP's stress for its cutoff."}, "notes": ["Our DFT code strained the relaxed crystal, in LDA."], "structure": {"cell": {"a": 4.005, "c": 9.596}, "sites": [["Ce", "2a", 0, 0, 0], ["Cu", "4d", 0, 0.5, 0.25], ["Si", "4e", 0, 0, 0.378]], "relaxed_in": "LDA", "starting_structure": "a measured one from the Crystallography Open Database"}, "values": {"bulk_modulus_in_GPa": 138, "shear_modulus_in_GPa": 82, "Young's_modulus_in_GPa": 205}, "notes_on_the_results": {"notes": ["Elastic constants in GPa (atoms relaxed under strains of about 2%, x along a and y in the plane of a and b): C₁₁ = 244, C₁₂ = 64.9, C₁₃ = 101, C₃₃ = 222, C₄₄ = 97.1, C₆₆ = 76.4.", "A polycrystal, by Hill's mean: bulk modulus 138 GPa, shear modulus 82.0 GPa, Young's modulus 205 GPa, Poisson's ratio 0.25."]}, "run_times": {"this_calculation": ["Our DFT code, LDA relaxation in a fixed cell for the elastic constants, 4 runs (5 atoms, 17×17×17 k-mesh): from 31 s (3 steps) to 1.7 min (5 steps) on 16 vCPUs (AMD EPYC), summing to 3.6 min."]}}